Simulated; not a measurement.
{"formula": "C6H14AgClN2O4", "space_group": "P2_1/m", "property": "effective masses", "method": {"name": "r²SCAN+rVV10 without spin–orbit coupling or phonons, as the bare bands' conductivity masses, averaged over each edge's carriers at 300 K", "program": "The DFT code and BoltzTraP2 26.3.1", "known_error": "We have no test on bands as narrow as its holes', whose masses depend strongly on the functional, and whose real carriers often hop as small polarons, while in our tests the electrons' masses of 12 semiconductors were 8% off HSE06's."}, "notes": ["A carrier's mass is the harmonic mean over directions.", "The distance to the next band is the least at one k-point, among the states within 0.1 eV of the edge.", "Values are capped at 50 mₑ. A heavier mass is only rough, and the interpolation's noise can make it far too light.", "Coordinates of k are in the reciprocal axes of the conventional cell.", "The remaining notes are on the crystal's structure and ground state.", "r²SCAN+rVV10 puts Cu's and Ag's filled d levels too high, so such a compound's gap is typically 0.6 to 1.1 eV too narrow, and can close."], "structure": {"cell": {"a": 6.211, "b": 9.758, "c": 8.314, "beta": 107.01}, "sites": [["Ag", "2a", 0, 0, 0], ["C", "2e", 0.2537, 0.25, 0.2554], ["C", "2e", 0.6882, 0.25, 0.1935], ["C", "4f", 0.3947, 0.1204, 0.2828], ["C", "4f", 0.4544, 0.6205, 0.8316], ["O", "2e", 0.0982, 0.25, 0.8217], ["O", "2e", 0.4313, 0.25, 0.7361], ["O", "4f", 0.1084, 0.1281, 0.5782], ["N", "4f", 0.2416, 0.0002, 0.2455], ["H", "2e", 0.1428, 0.25, 0.3351], ["H", "2e", 0.148, 0.25, 0.1238], ["H", "2e", 0.7882, 0.25, 0.1049], ["H", "2e", 0.8068, 0.25, 0.3202], ["H", "4f", 0.1535, 0.5062, 0.3314], ["H", "4f", 0.3352, 0.5872, 0.2577], ["H", "4f", 0.3464, 0.5297, 0.8078], ["H", "4f", 0.438, 0.1157, 0.038], ["H", "4f", 0.4991, 0.115, 0.4147], ["Cl", "2e", 0.1858, 0.25, 0.678]], "relaxed_in": "r²SCAN+rVV10", "starting_structure": "a measured one from the Crystallography Open Database"}, "values": {"electron_mass_mₑ": 1.5, "electron_masses_by_direction_mₑ": {"at 20° from the normal to the ab plane": 0.86, "along b": 2.1, "at 20° from a": 3.2}, "electron_density_of_states_mass_mₑ": 2.5, "effective_density_of_conduction_states_at_300_K_per_cm3": 1e+20, "conduction_bottom_at": "near k = (0.24, 0, 0.13)", "distance_to_the_next_conduction_band_eV": 0.05, "hole_mass_mₑ": 5.4, "hole_masses_by_direction_mₑ": {"along b": 3.5, "at 2° from [101]": 3.9, "at 19° from [10−1]": "over 50"}, "hole_density_of_states_mass_mₑ": 7.7, "effective_density_of_valence_states_at_300_K_per_cm3": 5.4e+20, "valence_top_at": "zone-boundary point k = (0.5, 0, −0.5)", "distance_to_the_next_valence_band_eV": 0.02}, "ground_state": {"method": "r²SCAN+rVV10", "program": "dft", "energy_above_hull_meV_per_atom": 445, "magnetic_order": "none"}, "notes_on_the_results": {"notes": ["Holes, whose edge lies at the zone-boundary point k = (0.5, 0, −0.5): 3.47 mₑ along b, 3.93 at 2° from [101] and 120 at 19° from [10−1], with a harmonic mean of 5.45. Their density-of-states mass, with all bands and valleys, is 7.70 mₑ. At the edge's own wavevector, the next band lies 0.22 eV lower. Among the states within 0.1 eV of the edge, that vertical distance falls to about 0.02 eV.", "The remaining notes are on the crystal's structure and ground state.", "Its volume ends 5% smaller than in the measured structure from which it began. The calculation leaves out thermal and zero-point expansion."]}, "run_times": {"this_property": ["r²SCAN+rVV10 single point with band energies, 7 runs (56 atoms, 20 k-points): from 10 s (bands at 16 k-points) to 43 s (bands at 320 k-points) on 16 vCPUs (AMD EPYC), summing to 3.2 min.", "BoltzTraP2, band interpolation and Boltzmann transport (56 atoms, 4 bands, 549 irreducible k-points): 14 s on 4 vCPUs (Intel Xeon).", "Together these used 53 vCPU-minutes."]}}